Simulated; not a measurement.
{"formula": "ZnTa2O6", "space_group": "Imm2", "property": "refractive index and optical absorption", "method": {"name": "r²SCAN by independent particles, moved to HSE06's gap, without excitons, local fields, phonons or spin–orbit coupling", "program": "dft", "known_error": "In our tests on 54 crystals with direct gaps over 1.2 eV, it missed the refractive index measured below the gap by 3% on average, while Abbe numbers were about a quarter too high, and absorption near the edge was often only half the measured."}, "notes": ["The onsets share the error of HSE06's gap. In our tests on 35 oxides of early transition metals to which it gave over 4 eV, HSE06's gap was always wider than the measured one, mostly an edge of absorption, by 1.0 eV on average.", "The remaining notes are on the crystal's structure and ground state.", "In a wide-gap oxide of Ti, V, Nb, Ta, Mo or W, the gap in r²SCAN is typically 0 to 15% below the measured edge of absorption, by our tests."], "structure": {"cell": {"a": 5.625, "b": 7.483, "c": 5.152}, "sites": [["Zn", "2a", 0, 0, 0], ["Ta", "4d", 0, 0.2562, 0.468], ["O", "2a", 0, 0, 0.6196], ["O", "2b", 0, 0.5, 0.352], ["O", "8e", 0.2277, 0.1842, 0.1815]], "relaxed_in": "r²SCAN", "starting_structure": "a calculated one from the Alexandria database"}, "values": {"refractive_index_at_long_wavelengths": 2.15, "electronic_permittivity": 4.61, "refractive_index_at_589_nm": 2.21, "refractive_index_at_589_nm_by_polarisation": {"along a": 2.25, "along b": 2.23, "along c": 2.14}, "birefringence_at_long_wavelengths": 0.098, "birefringence_at_589_nm": 0.112, "abbe_number": 27, "onset_of_direct_absorption_at_1_per_μm_eV": 4.82, "onset_above_band_gap_eV": 0.36, "onset_of_direct_absorption_at_10_per_μm_eV": 5.07, "direct_absorption_at_589_nm_per_μm": 0, "efficiency_of_an_ideal_solar_cell_0.5_μm_thick_by_direct_absorption_percent": 0.0}, "ground_state": {"method": "r²SCAN", "program": "dft", "energy_above_hull_meV_per_atom": 47, "magnetic_order": "none"}, "notes_on_the_results": {"notes": ["Every transition is moved up by 1.07 eV, which makes the least direct gap 4.53 eV, as in HSE06. The band gap in HSE06 is 4.47 eV, and without phonons nothing is absorbed between the two.", "The transition across r²SCAN's least direct gap, at Γ, is weak: its Kane energy 2|p|²/m is 0.13 eV, as a mean over polarisations (0.40 along a, 0.00 along b and 0.00 along c). The first transition at that point whose mean Kane energy is 1 eV or more lies 0.64 eV higher.", "Some polarisation reaches 1 per μm at 4.67 eV, and at 4.88 eV all of them do, a spread of 0.21 eV. By axis, it is first reached at 4.67 eV along a, 4.88 eV along b and 4.83 eV along c.", "Up to 12 eV, the mean ε₂, smoothed, has a peak of 7.3 at 7.0 eV.", "Spin–orbit coupling, which is left out, narrows the band gap by 0.06 eV, but hardly changes the least direct one.", "The remaining notes are on the crystal's structure and ground state.", "The crystal lies 47 meV per atom above another structure of this formula, a measured one (COD 2002311) in space group Pbcn."]}, "run_times": {"this_property": ["HSE06 single point with band energies (9 atoms, 48 k-points, bands at 5 k-points): 11 s on 16 vCPUs (AMD EPYC).", "r²SCAN single point with independent-particle optics, 2 runs (9 atoms, 144 k-points): 14 s (1 k-point for the optics, 25 empty bands) and 3.0 min (36 empty bands) on 4 vCPUs (AMD EPYC).", "Together these used 16 vCPU-minutes."]}}